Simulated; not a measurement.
{"formula": "K3Mo2O7Br", "space_group": "P6_3/mmc", "property": "dielectric response", "method": {"name": "r²SCAN perturbation theory, at 0 K", "program": "dft", "known_error": "In our tests against measurements, in r²SCAN, electronic permittivities under 5, in transition metals' compounds, were typically 10% off (4 crystals), and static ones under 20 were 4% off (85, mostly measured at room temperature)."}, "notes": ["The indices and the reflectance, at normal incidence, hold well below the gap and above the vibrations, and the polarisability is by Clausius and Mossotti's relation. A single permittivity is a mean over directions, and the single index and the reflectance follow from the mean electronic permittivity. The principal indices are listed lowest first, and the birefringence is their spread.", "Tensors have x along a and y in the plane of a and b, and a Born tensor is that of the atom at its site's listed position, with a row for each direction of the field. An element's sites are numbered in the structure's order.", "The listed frequencies are harmonic, at Γ and transverse, with each degenerate set given once. Stability away from Γ wasn't calculated.", "The remaining notes are on the crystal's structure and ground state.", "In a wide-gap oxide of Ti, V, Nb, Ta, Mo or W, the gap in r²SCAN is typically 0 to 15% below the measured edge of absorption, by our tests."], "values": {"static_permittivity": 8.13, "electronic_permittivity": 2.86, "ionic_permittivity": 5.27, "refractive_index": 1.69, "principal_refractive_indices": [1.68, 1.68, 1.716], "birefringence": 0.036, "reflectance_below_the_gap": 0.066, "electronic_polarisability_Å3_per_formula_unit": 22.3, "static_permittivity_tensor": [[8.8, 0, 0], [0, 8.8, 0], [0, 0, 6.78]], "electronic_permittivity_tensor": [[2.82, 0, 0], [0, 2.82, 0], [0, 0, 2.94]], "born_charges_e": [{"site": "K1", "mean": 1.2, "tensor": [[1.39, 0, 0], [0, 1.39, 0], [0, 0, 0.82]]}, {"site": "K2", "mean": 1.35, "tensor": [[1.26, 0, 0], [0, 1.26, 0], [0, 0, 1.53]]}, {"site": "Mo", "mean": 3.83, "tensor": [[3.54, 0, 0], [0, 3.54, 0], [0, 0, 4.41]]}, {"site": "O1", "mean": -2.15, "tensor": [[-0.79, 0, 0], [0, -0.79, 0], [0, 0, -4.86]]}, {"site": "O2", "mean": -1.39, "tensor": [[-0.75, 0, 0], [0, -2.27, 0.5], [0, 0.6, -1.15]]}, {"site": "Br", "mean": -1.06, "tensor": [[-1.13, 0, 0], [0, -1.13, 0], [0, 0, -0.92]]}], "infrared_active_frequencies_cm-1": [54, 62, 81, 91, 95, 124, 151, 288, 316, 335, 835, 892, 973], "permittivity_that_each_adds": [0.41, 0.46, 0.86, 0.02, 2.37, 0.03, 0.4, 0.07, 0.18, 0.03, 0.21, 0.22, 0.0], "other_optical_frequencies_cm-1": [34, 37, 45, 46, 53, 55, 63, 74, 74, 78, 89, 92, 93, 105, 112, 115, 135, 137, 143, 198, 212, 234, 243, 284, 334, 334, 335, 347, 410, 419, 883, 884, 892, 922, 964, 964, 975], "highest_polar_longitudinal_frequency_cm-1": 974}, "structure": {"cell": {"a": 5.997, "c": 15.626}, "sites": [["K", "2c", "1/3", "2/3", 0.25], ["K", "4f", "1/3", "2/3", 0.5409], ["Mo", "4e", 0, 0, 0.13], ["O", "2b", 0, 0, 0.25], ["O", "12k", 0.157, 0.314, 0.0917], ["Br", "2d", "1/3", "2/3", 0.75]], "relaxed_in": "r²SCAN", "starting_structure": "a calculated one from the Materials Project"}, "ground_state": {"method": "r²SCAN", "program": "dft", "energy_above_hull_meV_per_atom": 12, "magnetic_order": "none"}, "notes_on_the_results": {"notes": ["Of the 5.27 that the ions add to the mean permittivity, 2.37 comes from the vibration at 95 cm⁻¹ (kinetic energy 80% K and 11% O), 0.86 from that at 81 cm⁻¹ (75% K and 22% O) and 0.46 from that at 62 cm⁻¹ (85% K). The lowest vibration that adds 0.1 or more is at 54 cm⁻¹ (67% Br and 22% O), and adds 0.41. The polar vibrations' mean frequency, weighted by what each adds and taken over inverse squares, is 88 cm⁻¹.", "The lowest optical vibration's kinetic energy is 51% Br, 22% Mo and 18% O, and the highest one's 100% O.", "The structure's symmetry forbids piezoelectricity."]}, "run_times": {"this_property": ["r²SCAN DFPT Γ-point phonons, permittivity and Born charges with their ground state (26 atoms, 32 k-points, further k-points of its own for the field's response): 86 s on 16 vCPUs (Intel Xeon)."]}}